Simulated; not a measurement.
{"formula": "AgTaO3", "space_group": "R3c", "property": "relaxed structure and ground state", "method": {"name": "revPBE+D3", "program": "dft", "in_general": "The crystal is relaxed with density functional theory in a plane-wave PAW code, using revPBE+D3, with spin. That is revPBE, a GGA functional, with the D3(BJ) correction for dispersion forces. DFT starts from a learned potential's guess (PET-MAD or PET-OMat) where that lies near the starting structure, and from the starting structure too where the guess goes far. A few collinear magnetic orders are tried wherever a moment survives, and the relaxation keeps the starting symmetry unless such an order lowers it. All this is at 0 K, for perfectly ordered crystals, without zero-point energy, spin–orbit coupling or a Hubbard U."}, "values": {"volume_Å3_per_atom": 12.24, "density_g_per_cm3": 9.14, "formation_energy_eV_per_atom": -1.892, "band_gap_eV": 2.01, "least_direct_gap_eV": 2.1, "magnetic_order": "none"}, "structure": {"cell": {"a": 5.537, "c": 13.826}, "sites": [["Ag", "6a", 0, 0, 0], ["Ta", "6a", 0, 0, 0.2519], ["O", "18b", -0.0008, 0.4399, 0.4986]], "relaxed_in": "revPBE+D3", "starting_structure": "a measured one from the Crystallography Open Database", "before_relaxation": {"space_group": "R3c", "cell": {"a": 5.528, "c": 13.716}, "sites": [["Ag", "6a", 0, 0, 0], ["Ta", "6a", 0, 0, 0.2492], ["O", "18b", 0.0097, 0.4499, 0.4982]]}}, "measured": ["Measured at an unlisted temperature: a = 5.528 Å and c = 13.716 Å (Zeitschrift für Kristallographie 177, 53, 1986; COD 8103400). The relaxed volume is 1.1% larger. In the measured cell, the relaxed fractional coordinates put every atom within 0.06 Å of its measured place."], "notes_on_the_results": {"notes": ["Relaxed AgTaO₃: space group R3c, which is within 0.1 Å of space group R-3c, 10 atoms in the primitive cell, 12.24 Å³ per atom, 9.14 g/cm³", "Neighbours: Ag has 9 O (3 at 2.44, 3 at 2.81 and 3 at 2.84 Å) [3 more O at 3.10 Å]. Ta has 6 O (3 at 1.98 and 3 at 2.02 Å) [TaO₆ octahedron]. O has 2 Ta at 1.98 and 2.02 Å (161° apart) and 3 Ag (1 at 2.44, 1 at 2.81 and 1 at 2.84 Å). The shortest Ag–Ta distance is 3.39 Å, Ag–Ag 3.94 Å and Ta–Ta 3.94 Å.", "Formation energy: −1.892 eV per atom, from fcc Ag (space group Fm-3m), bcc Ta (space group Im-3m) and O₂ molecules.", "Magnetism: no moments survive from a start with parallel spins.", "Band gap (revPBE+D3): 2.01 eV, indirect, from a point near k = (0.53, 0, 0.11) to the zone-boundary point k = (0, 0.5, 1). The least direct gap is 2.10 eV, at the zone-boundary point k = (0, 0.5, 1). Here k is in the reciprocal axes of the conventional cell."]}, "run_times": {"this_calculation": ["revPBE+D3 single point (10 atoms, 4×4×4 k-mesh, spin-polarised): 5 s on 4 vCPUs (AMD EPYC).", "revPBE+D3 relaxation, 2 runs (10 atoms): 6 s (7×7×7 k-mesh, 2 steps) and 11 s (4×4×4 k-mesh, 12 steps) on 4 vCPUs (AMD EPYC).", "revPBE+D3 single point with band energies, 2 runs (10 atoms, 4×4×4 k-mesh): 5 s (bands at 18 k-points) and 7 s (bands at 62 k-points) on 4 vCPUs (AMD EPYC).", "s-dftd3, D3 dispersion energies at several volumes (10 atoms): 1 s on 4 vCPUs (AMD EPYC).", "Together these used 2.3 vCPU-minutes."]}}